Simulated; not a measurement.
{"formula": "Tl3U3ZrS8", "space_group": "R-3m", "property": "magnetic ground state among collinear orders", "method": {"name": "r²SCAN+rVV10", "program": "dft", "known_error": "On compounds of Ce, Yb and the actinides in our tests, it told rightly whether a magnet has a net moment or is an antiferromagnet in 29 of 41, and gave moments to 30 of 43 that have no magnetic order. Its competing phases and elements may have used any of our builds. Put on one zero, their energies agreed within 0.13 meV per atom in nine of ten, but about one magnetic run in fifty ended in another state."}, "notes": ["The moments are spins alone, and a site's is that within a sphere whose radius is about 0.4 of its atom's shortest bond.", "The values with spin–orbit coupling rest on a further run, with no atom moved and the spins started along c. All the others leave it out. A small change in an actinide's spin doesn't show that the coupling matters little.", "The polarisation is averaged over about 0.1 eV.", "A partly filled 5f shell has several states in r²SCAN, and a calculation can end in one that is up to 0.1 eV per atom above the lowest, with another gap and another ranking of the magnetic orders.", "The moments on uranium are the spins alone, without the orbital moment, which opposes the spin and is usually as large or larger. The real moments on uranium, and their order, may be quite different, or they may vanish.", "r²SCAN+rVV10 can give a metal moments that are too large, or that the real one lacks, and can choose the wrong order."], "caution": "Some of these results are doubtful; see the notes after them.", "values": {"magnetic_order": "ferromagnetic", "kind_of_order_is_decided_in_this_method": false, "net_moment_μB_per_formula_unit": 9.0, "magnetisation_T": 0.26, "site_moments_μB": {"U": 2.39, "Zr": 0.22}, "spin_polarisation_at_fermi_level_percent": 92, "whole_band_gap_of_the_insulating_spin_eV": 2.08, "with_spin_orbit": {"sizes_of_spin_moments_μB": {"U": 2.26, "Zr": 0.25}, "net_spin_moment_μB_per_formula_unit": 8.62}, "without_it_on_the_same_k_points": {"sizes_of_spin_moments_μB": {"U": 2.44, "Zr": 0.2}, "net_spin_moment_μB_per_formula_unit": 9.0}, "list_of_orders": [{"order": "parallel spins", "energy_meV_per_magnetic_atom": 0}, {"order": "spins opposed in none of the U–U pairs at 3.95 Å and all at 7.93 Å", "energy_meV_per_magnetic_atom": 0.4}, {"order": "spins opposed in 1/3 of the U–U pairs at 3.95 Å and 2/3 at 7.93 Å", "energy_meV_per_magnetic_atom": 13.2}, {"order": "spins opposed in 1/3 of the U–U pairs at 3.95 Å and 5/6 at 7.93 Å", "energy_meV_per_magnetic_atom": 15.4}]}, "structure": {"cell": {"a": 7.893, "c": 22.777}, "sites": [["Tl", "9d", 0.5, 0, 0.5], ["U", "9e", 0.5, 0, 0], ["Zr", "3a", 0, 0, 0], ["S", "6c", 0, 0, 0.2638], ["S", "18h", 0.1571, 0.8429, 0.0656]], "relaxed_in": "r²SCAN+rVV10", "starting_structure": "a calculated one from the Alexandria database"}, "ground_state": {"method": "r²SCAN+rVV10", "program": "dft", "energy_above_hull_meV_per_atom": 63}, "notes_on_the_results": {"notes": ["By their coarse meshes of k-points, the list's energies can be several meV off.", "The magnetic order is undecided, since the lowest states are too close to rank with confidence. One of them has opposed spins and no net moment, and the values are for another.", "This is the lowest state found from seven collinear starts. The list's distances and energies, per U, are from rougher runs with fewer k-points, on the structure relaxed from parallel spins. With the full k-points, and relaxed only where that promised a gain, the best other state lies within 0.1 meV per U of it. The list leaves out further states, from +36 up.", "It is a half-metal, with its gap in the minority spin. The polarisation's average reaches an edge of that gap, so the polarisation isn't a half-metal's 100% in the other spin, and the crystal may only be near one. r²SCAN puts the filled 5f levels of uranium too high and the empty ones too low, which can close a gap, and then makes its magnetic order and spin polarisation unreliable.", "The ground state's bands, in r²SCAN+rVV10, touch or overlap only slightly, and that functional can close a real gap.", "Spin–orbit coupling takes the ground state's density of states at the Fermi level from 0.18 to 0.50 per eV per atom."]}}